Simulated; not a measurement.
{"material": "amorphous SiO₂/largely crystalline HfO₂ with an oxide layer of 75% Ba and 25% Dy", "family": "dipole layers between amorphous silica and largely crystalline hafnia", "design": {"dopant": "Ba", "codopant": "Dy", "share": 25}, "added_cations_1e14_per_cm2": {"Ba": 5.44, "Dy": 1.81}, "method": "Learned potentials made this structure. NEP89 quenched the two films, and PET-MAD relaxed them, and then, with every mass set to 25 u, melted the middle of the stack at 5000 K, held it at 3200 K for 4.5 ps, cooled it to 1400 K in 9 ps and then to 100 K, and relaxed it. r²SCAN in our DFT code at 500 eV (PAW, Γ point, dipole correction) then relaxed it for up to 12 steps, towards 0.12 eV/Å. Atoms tagged 0 stayed where the potentials put them, and those tagged 2 moved as one body. The undoped stacks' and crystalline oxides' values were calculated beforehand in our DFT code, with the same PAW files. A threshold shift is the vacuum step of a blank, which is the same stack with a layer of HfO₂, less this stack's. The learned potential is poor for open 4f shells, so it melted Y in place of Dy, and only the DFT relaxation tells the two apart. There Dy is trivalent, with its 4f electrons held in the core, so their levels are left out of the gap.", "check_against_measurements": "This method missed its check: for six elements, differences between mean shifts were 0.32 V off, where 0.25 was allowed and predicting no change gives 0.44. That supports a large change's direction, and not its size. The other quantities are unchecked. No measured shift was compared for Ba. Measured with Dy alone, in other stacks: about −0.25 V from a 1 nm cap, of which an unknown share reached the interface (Van Elshocht et al., Journal of Vacuum Science and Technology B 27, 209, 2009).", "limits": "There is no silicon channel, gate metal or fixed charge, and the layer was put at the interface by hand. The potentials have no explicit long-range electrostatics. PET-MAD's energies favour large dipoles more than r²SCAN's do, so it probably exaggerates differences between layers. The slab's free faces can set its gap. The melt's height is fixed by an assumed volume for each oxide, which the added thickness mostly repeats.", "note": "This is one small glass. Its step scatters from glass to glass by 0.6 to 1.2 V, depending on the layer, so only the mean of many is a prediction. A state's shares are as our DFT code divides it among the atoms, and another division would give other shares.", "caution": "Some of these results are doubtful; see the notes after them.", "zero_of_the_shifts": "The blank only adds HfO₂ to HfO₂, which should shift nothing, yet its vacuum step lies 0.26 ± 0.05 V from that of the stack with no layer, for an unknown cause. So the zero of these shifts is unsure by about that much, and those from the blank were mostly more negative than the measured ones.", "threshold_shift_of_all_cells_V": {"mean": -1.202, "standard_error": 0.08, "cells": 128, "mean_from_the_stack_with_no_layer": -0.937}, "r2SCAN": {"vacuum_step_hafnia_less_silica_eV": -1.369, "slab_gap_eV": 3.478, "highest_filled_state_shares": {"O": 0.94, "Si": 0.02, "Hf": 0.0, "Ba": 0.03, "Dy": 0.0}, "lowest_empty_state_shares": {"O": 0.46, "Si": 0.0, "Hf": 0.29, "Ba": 0.11, "Dy": 0.14}, "threshold_shift_V": -0.258, "largest_force_left_eV_per_angstrom": 0.111, "dopants": {"Ba": {"effective_coordination_number": 6.06, "oxygen_bond_angstrom": 2.787, "share_of_its_oxygens_on_Si": 0.7, "share_of_its_oxygens_on_Hf": 0.44}, "Dy": {"effective_coordination_number": 5.09, "oxygen_bond_angstrom": 2.227, "share_of_its_oxygens_on_Si": 0.45, "share_of_its_oxygens_on_Hf": 0.55}}, "Si_O_Si_bridges": 41, "oxygens_on_one_Si": 15, "O_O_bonds": 0}, "structure_from_the_learned_potentials": {"cell_angstrom": [10.5, 10.5, 30.0], "elements": "O O O Si O Si Si Si O O O O O O Si O Si Si O O O O O O Si O Si O O Si Si Si O Si O O O Si Si O O O O O O O O Si O O O Si O Si O O O O O O Si O Si O Si O Si O Si O Si O O O O O O O Hf O O O O O O Hf Hf Hf O Hf O Hf O O Hf O O O O O O O O O O Hf O O Hf O O O O Hf O Hf Hf O O O O Hf O Hf O O Hf O O O Hf Hf O O Hf Hf Hf Hf O Hf Hf O O Hf Ba O O Ba Ba O O O O O O Ba O Dy Ba Dy Ba", "tags": "10100011111111100111100011000101010111110011101110101110000000100111000011211211212212221111122212121121122211221111222221211221111121222221222111111111111111111", "positions_angstrom": [[6.47, 7.719, 11.451], [4.009, 0.845, 5.932], [3.497, 2.754, 18.82], [4.506, 9.771, 6.047], [3.148, 3.468, 6.399], [2.521, 4.906, 6.996], [3.362, 4.654, 9.894], [8.596, 3.056, 9.367], [6.793, 9.987, 12.706], [0.258, 5.845, 10.323], [7.89, 5.86, 10.089], [6.159, 2.143, 14.801], [2.621, 5.736, 10.822], [2.975, 8.183, 14.393], [1.936, 3.422, 15.07], [4.399, 2.02, 8.292], [7.486, 9.611, 6.238], [3.742, 1.789, 9.811], [3.027, 0.372, 10.186], [4.374, 9.334, 11.956], [5.508, 4.7, 14.586], [7.993, 0.663, 6.097], [10.472, 0.589, 6.482], [8.596, 8.468, 5.824], [6.496, 3.546, 14.048], [5.936, 9.846, 9.979], [9.773, 7.464, 6.38], [3.448, 8.718, 5.336], [9.188, 4.302, 8.509], [2.939, 9.551, 11.155], [3.411, 1.947, 6.995], [7.134, 7.274, 10.007], [0.634, 7.739, 5.49], [9.309, 5.316, 10.827], [2.069, 1.305, 7.653], [2.615, 8.157, 10.4], [0.405, 8.804, 14.453], [8.861, 6.123, 16.466], [1.389, 7.013, 10.895], [7.027, 3.031, 9.75], [2.666, 6.396, 6.288], [0.243, 10.16, 8.877], [8.367, 8.385, 9.764], [2.782, 3.115, 10.008], [9.146, 5.767, 12.359], [9.349, 5.873, 6.307], [4.957, 1.952, 10.877], [1.655, 8.542, 13.505], [0.209, 8.235, 10.614], [8.902, 1.745, 8.375], [2.834, 2.055, 15.241], [9.834, 4.478, 7.021], [4.911, 4.553, 10.482], [5.892, 3.282, 10.891], [9.287, 3.617, 10.78], [1.863, 9.152, 7.176], [10.144, 7.732, 7.957], [6.03, 9.548, 5.465], [9.42, 3.087, 6.216], [0.948, 4.583, 7.17], [9.185, 1.55, 6.775], [3.348, 5.159, 8.353], [5.96, 9.341, 11.544], [7.209, 9.273, 7.801], [2.166, 7.961, 6.062], [0.381, 2.909, 15.324], [9.962, 8.689, 9.281], [1.948, 9.778, 12.434], [1.078, 0.036, 7.537], [4.611, 9.432, 7.645], [5.838, 8.989, 8.599], [5.655, 7.423, 8.988], [0.594, 0.859, 21.021], [6.41, 3.531, 12.382], [1.694, 4.333, 24.612], [5.727, 0.876, 20.986], [5.765, 7.797, 20.976], [4.132, 0.824, 24.662], [10.033, 4.338, 19.0], [8.752, 2.836, 19.375], [1.729, 2.586, 22.655], [5.068, 8.052, 17.076], [1.692, 0.833, 24.608], [6.945, 7.827, 24.613], [8.333, 9.423, 18.777], [5.57, 4.327, 23.139], [0.322, 4.33, 23.136], [8.238, 6.076, 24.236], [0.548, 4.156, 20.833], [7.081, 2.461, 20.48], [6.451, 6.63, 18.774], [2.189, 6.11, 20.373], [6.32, 4.335, 20.881], [4.135, 4.326, 24.663], [5.57, 0.825, 23.14], [9.383, 0.829, 24.664], [2.43, 4.118, 16.528], [1.731, 9.578, 22.654], [9.941, 6.112, 15.264], [9.386, 4.328, 24.662], [3.08, 4.394, 20.86], [0.642, 7.772, 21.019], [9.702, 2.581, 22.846], [1.91, 4.479, 13.877], [0.776, 6.125, 18.893], [8.236, 9.576, 24.238], [9.706, 9.581, 22.849], [4.453, 2.576, 22.849], [7.1, 9.581, 20.529], [0.845, 2.458, 18.661], [6.98, 6.078, 22.653], [9.704, 6.078, 22.843], [3.107, 8.109, 20.281], [4.723, 7.694, 19.019], [8.233, 0.727, 20.789], [7.096, 8.391, 17.173], [8.235, 2.578, 24.239], [4.455, 9.575, 22.846], [6.981, 9.572, 22.655], [6.945, 4.33, 24.609], [1.694, 7.827, 24.606], [4.646, 0.938, 19.078], [1.731, 6.075, 22.65], [9.78, 7.757, 19.43], [5.692, 9.632, 19.007], [4.455, 6.076, 22.846], [0.319, 0.831, 23.139], [3.528, 0.519, 17.447], [3.054, 0.732, 20.372], [8.34, 7.959, 20.84], [2.392, 2.162, 17.3], [2.108, 2.732, 20.537], [9.386, 7.826, 24.659], [8.975, 4.716, 17.273], [0.322, 7.827, 23.134], [5.573, 7.825, 23.139], [2.986, 6.075, 24.235], [2.985, 2.577, 24.237], [4.135, 7.825, 24.663], [7.15, 6.186, 20.601], [2.986, 9.574, 24.237], [6.978, 2.576, 22.656], [6.942, 0.826, 24.609], [1.822, 9.614, 20.598], [4.721, 10.483, 14.718], [0.567, 9.427, 19.016], [7.41, 6.697, 15.996], [1.665, 7.108, 16.416], [4.082, 6.128, 13.025], [9.254, 7.396, 17.465], [1.424, 7.171, 12.558], [6.164, 2.189, 18.702], [8.091, 3.751, 14.394], [7.31, 9.745, 15.871], [3.526, 6.129, 18.767], [8.609, 8.209, 13.558], [8.935, 5.748, 19.869], [9.767, 0.782, 19.343], [5.256, 4.622, 17.191], [10.053, 4.502, 13.842], [8.354, 1.708, 15.906]]}, "structure_after_r2SCAN": {"cell_angstrom": [10.5, 10.5, 30.0], "elements": "O O O Si O Si Si Si O O O O O O Si O Si Si O O O O O O Si O Si O O Si Si Si O Si O O O Si Si O O O O O O O O Si O O O Si O Si O O O O O O Si O Si O Si O Si O Si O Si O O O O O O O Hf O O O O O O Hf Hf Hf O Hf O Hf O O Hf O O O O O O O O O O Hf O O Hf O O O O Hf O Hf Hf O O O O Hf O Hf O O Hf O O O Hf Hf O O Hf Hf Hf Hf O Hf Hf O O Hf Ba O O Ba Ba O O O O O O Ba O Dy Ba Dy Ba", "tags": "10100011111111100111100011000101010111110011101110101110000000100111000011211211212212221111122212121121122211221111222221211221111121222221222111111111111111111", "positions_angstrom": [[6.48, 7.701, 11.434], [4.009, 0.845, 5.932], [3.796, 2.633, 18.64], [4.506, 9.771, 6.047], [3.148, 3.468, 6.399], [2.521, 4.906, 6.996], [3.366, 4.643, 9.89], [8.602, 3.05, 9.358], [6.865, 9.967, 12.664], [0.287, 5.83, 10.28], [7.895, 5.854, 10.051], [6.384, 2.166, 14.776], [2.638, 5.727, 10.818], [3.101, 8.131, 14.292], [2.153, 3.272, 14.867], [4.399, 2.02, 8.292], [7.486, 9.611, 6.238], [3.748, 1.784, 9.807], [3.046, 0.362, 10.17], [4.415, 9.339, 11.93], [5.793, 4.73, 14.517], [7.993, 0.663, 6.097], [10.472, 0.589, 6.482], [8.596, 8.468, 5.824], [6.73, 3.539, 13.966], [5.965, 9.846, 9.97], [9.773, 7.464, 6.38], [3.448, 8.718, 5.336], [9.188, 4.302, 8.509], [2.975, 9.538, 11.137], [3.411, 1.947, 6.995], [7.143, 7.269, 9.988], [0.634, 7.739, 5.49], [9.322, 5.314, 10.77], [2.069, 1.305, 7.653], [2.632, 8.148, 10.384], [0.533, 8.824, 14.478], [9.191, 6.021, 16.297], [1.412, 7.003, 10.881], [7.027, 3.036, 9.699], [2.666, 6.396, 6.288], [0.243, 10.16, 8.877], [8.375, 8.386, 9.768], [2.781, 3.106, 10.002], [9.181, 5.771, 12.297], [9.349, 5.873, 6.307], [4.968, 1.948, 10.864], [1.74, 8.52, 13.487], [0.217, 8.216, 10.605], [8.902, 1.745, 8.375], [3.01, 1.882, 15.056], [9.834, 4.478, 7.021], [4.919, 4.537, 10.471], [5.911, 3.268, 10.857], [9.3, 3.608, 10.763], [1.863, 9.152, 7.176], [10.144, 7.732, 7.957], [6.03, 9.548, 5.465], [9.42, 3.087, 6.216], [0.948, 4.583, 7.17], [9.185, 1.55, 6.775], [3.348, 5.159, 8.353], [5.997, 9.326, 11.526], [7.209, 9.273, 7.801], [2.166, 7.961, 6.062], [0.583, 2.827, 15.083], [9.967, 8.686, 9.28], [1.981, 9.756, 12.407], [1.078, 0.036, 7.537], [4.611, 9.432, 7.645], [5.838, 8.989, 8.599], [5.655, 7.423, 8.988], [0.887, 0.734, 20.839], [6.498, 3.494, 12.318], [2.017, 4.215, 24.434], [6.03, 0.761, 20.81], [6.066, 7.678, 20.793], [4.456, 0.706, 24.484], [10.328, 4.225, 18.827], [9.057, 2.737, 19.24], [2.052, 2.468, 22.477], [5.377, 7.961, 16.893], [2.015, 0.715, 24.43], [7.268, 7.709, 24.435], [8.638, 9.289, 18.619], [5.893, 4.209, 22.961], [0.645, 4.211, 22.958], [8.561, 5.958, 24.058], [0.858, 4.036, 20.657], [7.384, 2.349, 20.304], [6.757, 6.508, 18.584], [2.498, 6.002, 20.199], [6.611, 4.219, 20.716], [4.458, 4.208, 24.485], [5.893, 0.707, 22.962], [9.706, 0.711, 24.486], [2.679, 3.962, 16.324], [2.054, 9.459, 22.476], [10.29, 5.993, 15.118], [9.709, 4.21, 24.484], [3.387, 4.28, 20.672], [0.958, 7.66, 20.85], [10.024, 2.462, 22.668], [2.176, 4.329, 13.672], [1.076, 6.004, 18.741], [8.56, 9.458, 24.06], [10.03, 9.463, 22.671], [4.776, 2.458, 22.671], [7.404, 9.463, 20.352], [1.135, 2.335, 18.486], [7.303, 5.96, 22.475], [10.028, 5.96, 22.665], [3.412, 8.014, 20.079], [5.029, 7.575, 18.822], [8.537, 0.609, 20.611], [7.414, 8.285, 17.008], [8.558, 2.46, 24.061], [4.778, 9.457, 22.668], [7.304, 9.454, 22.477], [7.268, 4.212, 24.431], [2.018, 7.708, 24.428], [4.949, 0.819, 18.912], [2.054, 5.956, 22.472], [10.079, 7.637, 19.28], [6.0, 9.522, 18.824], [4.778, 5.957, 22.668], [0.642, 0.713, 22.961], [3.83, 0.403, 17.275], [3.354, 0.617, 20.201], [8.641, 7.836, 20.683], [2.674, 2.045, 17.126], [2.413, 2.622, 20.361], [9.71, 7.708, 24.481], [9.27, 4.618, 17.114], [0.645, 7.709, 22.956], [5.896, 7.707, 22.961], [3.309, 5.957, 24.057], [3.308, 2.459, 24.059], [4.458, 7.707, 24.485], [7.446, 6.068, 20.418], [3.309, 9.456, 24.059], [7.302, 2.458, 22.478], [7.265, 0.708, 24.431], [2.125, 9.504, 20.42], [4.944, 10.42, 14.67], [0.867, 9.303, 18.846], [7.766, 6.632, 15.803], [1.943, 7.072, 16.351], [4.22, 6.059, 12.961], [9.58, 7.27, 17.319], [1.424, 7.148, 12.55], [6.459, 2.078, 18.541], [8.355, 3.679, 14.176], [7.61, 9.622, 15.695], [3.817, 6.021, 18.583], [8.77, 8.136, 13.436], [9.233, 5.62, 19.716], [10.061, 0.668, 19.158], [5.563, 4.445, 17.077], [10.319, 4.472, 13.621], [8.708, 1.558, 15.554]]}, "notes_on_the_results": {"known_limit": "Where our DFT code holds a lanthanide's 4f shell in the core, it uses pslibrary's PAW files with an added f projector. That projector was set by agreement with VASP, so a repeat in VASP isn't wholly independent. "}, "run_times": ["melt and quench of 2 cells with the learned potential PET-MAD, 64 runs (161 atoms): 2,192 to 5,043 s each on 4 vCPUs (AMD EPYC, Intel Xeon).", "r²SCAN relaxation in our DFT code, 128 runs (161 atoms): 113 to 1,314 s each on 16 vCPUs (AMD EPYC, Intel Xeon).", "HSE06 single point in our DFT code, 4 runs (161 atoms): 537 to 1,134 s each on 16 vCPUs (AMD EPYC, Intel Xeon)."]}